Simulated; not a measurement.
{"formula": "NH6PO4", "space_group": "I-42d", "property": "large polarons", "method": {"name": "r²SCAN, by Fröhlich's model and Feynman's solution of it, from the band masses, the Born charges and the vibrations at Γ", "program": "dft", "known_error": "In our tests on six simple semiconductors and halides, the electrons' coupling lay within 20% of the value that follows from measurements in five (listed by Devreese, arXiv:cond-mat/0004497) and was half of it in CuCl (whose measured phonon we took from memory), and holes, edges of d or f bands and compounds of Pb, Bi or Po weren't tested."}, "notes": ["Masses are in electron masses, at the polar phonons' energy from each band edge, and α is the Fröhlich coupling. The model leaves out short-range forces, which can trap a carrier whatever its α.", "Here k is in the reciprocal vectors of the cell that is given.", "The remaining notes are on the crystal's structure and ground state.", "The gap in r²SCAN is typically 20 to 30% too narrow, by our tests."], "caution": "Some of these results are doubtful; see the notes after them.", "structure": {"cell": {"a": 7.371, "c": 7.633}, "sites": [["N", "4a", 0, 0, 0], ["H", "8d", 0.3551, 0.25, 0.125], ["H", "16e", 0.0185, 0.6136, 0.3264], ["P", "4b", 0, 0, 0.5], ["O", "16e", 0.0881, 0.6493, 0.8632]], "relaxed_in": "r²SCAN", "starting_structure": "a calculated one from the Materials Project"}, "values": {"electron_frohlich_coupling": null, "electron_polaron_binding_meV": null, "electron_polaron_mass_m_e": null, "hole_frohlich_coupling": null, "hole_polaron_binding_meV": null, "hole_polaron_mass_m_e": null, "mean_longitudinal_polar_phonon_meV": null}, "ground_state": {"method": "r²SCAN", "program": "dft", "energy_above_hull_meV_per_atom": 6, "magnetic_order": "none"}, "notes_on_the_results": {"notes": ["A vibration at Γ is imaginary, at 744i cm⁻¹, so the crystal would distort. That vibration's kinetic energy is 71% H and 20% P.", "ε∞ is 2.32. What follows is for the undistorted crystal, and leaves out any vibration that stays imaginary with the long wave's own field. By the others, 1/ε∞ − 1/ε₀, as a mean over directions, is 0.737, which is over 1/ε∞, as it can be only in an unstable crystal. The longitudinal polar modes that screen most lie between 40 and 169 meV. One mean stands for them only roughly. Of all this, only ε∞ counts as a value.", "Electrons, at Γ: the conductivity mass is 0.52, and α uses ⟨√m⟩² = 0.52. Summed over the polar modes, α is 7.40, and with a mean phonon of 78 meV the length √(ħ/2mω) is 9.7 Å. The polaron is bound by 683 meV, and its mass is 10. The polaron's binding and mass are unsure, since so strongly coupled a carrier may well trap itself and hop, which a large polaron's model doesn't describe. None of these numbers for the electrons counts as a value, since the crystal would distort.", "Holes, at a point near k = (0.35, 0.35, 0.02): the conductivity mass is 10, and α uses ⟨√m⟩² = 11. Summed over the polar modes, α is 34.63, and with a mean phonon of 78 meV the length √(ħ/2mω) is 2.1 Å. The polaron is bound by 10200 meV, and its mass is 330000. The polaron's binding and mass are unsure, since so strongly coupled a carrier may well trap itself and hop, which a large polaron's model doesn't describe. None of these numbers for the holes counts as a value, since the crystal would distort.", "The remaining notes are on the crystal's structure and ground state.", "The crystal lies 6 meV per atom above another structure of this formula, one from the Materials Project in space group Fdd2, made of separate H₂PO₄ and NH₄ groups."]}, "run_times": {"this_property": ["r²SCAN DFPT Γ-point phonons, permittivity and Born charges with their ground state (24 atoms, 45 k-points, further k-points of its own for the field's response): 28 s on 16 vCPUs (AMD EPYC).", "r²SCAN single point with band energies, 2 runs (24 atoms, 45 k-points): 10 s (bands at 49 k-points) and 14 s (bands at 190 k-points) on 16 vCPUs (AMD EPYC).", "Together these used 14 vCPU-minutes."]}}